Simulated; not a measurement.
{"film": "amorphous In–Zn oxide (In:Zn = 1:3)", "defect": "one added H", "method": "Plane-wave PAW DFT in VASP 6.6.1, with the potentials In_d, Ga_d_GW, Zn, O and H, at 450 eV, in a periodic amorphous cell of about 72 metal atoms, made self-consistent at the one k-point (¼, ¼, ¼). Each run begins with a rough one in PBEsol, which in a charged cell gives a BRMIX warning, as it starts from neutral atoms. Every run is a single point at a structure that r²SCAN relaxed in our DFT code, in a cell that a learned potential had quenched. A defect's structure is a minimum from a search about one site. It needn't be the lowest there, nor its charge the stable one. The cell has one defect for about 100 O, and a uniform background cancels any charge. Its O are matched to the perfect film's by the least movement, which also names any vacant site, and a distance from the defect is from the nearest of that site and its H. r²SCAN and LAK are meta-GGAs, and HSE06 is a screened hybrid. A shift is a core electron's binding energy, as XPS sees it, less its element's mean in the perfect cell. An initial-state shift has no hole, and is that of the depth of r²SCAN's 1s level, for the metals too. A shift with the hole comes from the cost in total energy of taking an electron from one atom's O 1s, In 3d, Ga 2p or Zn 2p shell and out of the cell, while the valence electrons relax, without spin, and the atoms and the other core electrons are held. That cost less the 1s level's depth is set against its mean over eight O, or two atoms of that metal, drawn at random from the perfect cell, and the difference is added to the initial-state shift. A defect's cell is aligned with the perfect one on the levels of the half of the atoms that lie furthest from the defect. The atoms described are any hydroxyl's O, the nearest metal to any H on metal and, where electrons are trapped, the nearby metal or pair of metals whose spheres gain most s electrons in r²SCAN. Beside an H, those must also match the metals that hold the electrons in our DFT code. If that leaves no O or no metal, the most changed one is added, which is that within 4 Å whose 1s level the defect moves most, up or down. In, Ga and Zn count as bonded to O within 2.65, 2.35 and 2.5 Å, and to H within 2.45, 2.2 and 2.25, and H to O within 1.3.", "film's_making": "The film is modelled by 7 cubic, periodic and stoichiometric cells of 153 atoms, with no surface and no hydrogen of their own. A learned potential cooled each from a melt, at 30 K/ps from 1,900 to 700 K, at no pressure. Most compositions were cooled more slowly, but those like this one then tend to crystallise. 3 more of this film's cells were dropped for beginning to crystallise. r²SCAN relaxed the cells to zero pressure, though a cube keeps a shear stress of about 1 GPa, and aged them: it put a vacancy (neutral, and +2) or a proton at each O, or a hydride beside each metal atom, relaxed, undid that and relaxed again, and kept any form that was over 0.04 eV lower with no O–O or metal–metal bond. A wider search can still find lower ones. A sputtered or ALD film isn't made so, and its structure may differ.", "known_errors": "An initial-state shift can have the wrong sign beside a defect: in our first 450 or so defects, r²SCAN's hole added 0.4 to 1.0 eV at a hydroxyl, and took 0.3 to 1.0 eV from a metal with trapped electrons, 0.2 ± 0.1 from a hydride's metal and 0.1 ± 0.2 from an O beside a vacancy. Beside a charged defect that was alone, with no free carriers, the shifts would be roughly 0.2 eV higher for each positive charge and lower for each negative one, which can be 100% of them, and that isn't added. The few drawn atoms leave the zero of the shifts with a hole unsure by about 0.04 eV, or 8% of a shift of 0.5 eV. In five defects' cells, a cutoff of 600 eV or four k-points moved r²SCAN's shifts by at most 0.01 eV, or 2% of their mean size. Between gases, such shifts were within about 5% of those of PySCF with all electrons, though each metal had only two or three gases. No larger cell was tried, and no second code has repeated a film.", "lab_check": "Against hydroxyls' measured O 1s shifts in eight crystalline hydroxides and oxyhydroxides, r²SCAN's were 14% (0.16 eV) off on average, mostly too small, which passes our bar of 25%. LAK's and HSE06's were 12% off. In amorphous InGaZnO₄, ZnGa₂O₄ and ZnAl₂O₄, seven separations of O 1s from a metal's line, less the same in that metal's own oxide, were 92% (0.23 eV) off in r²SCAN, which misses that bar, though the sources themselves scatter by 0.1 to 0.3 eV. The shifts of metal–metal bonds in GaSe and InSe had the right sign and were 33% too small, but are too few for a test. No shift at a vacancy or a hydride was checked.", "series": "XPS shifts: added H atoms in amorphous In–Zn oxide (In:Zn = 1:3)", "cell": {"name": "cell 1, site 89", "atoms_with_no_defect": "In18 Zn54 O81", "side_Å": 12.35, "film's_density_g/cm³": 6.03}, "charge": "−1", "hydrogen_is": "a hydroxyl", "atoms_within_4_Å_of_the_defect_or_described_below,_by_their_numbers_in_this_cell,_xyz_in_Å": "H 153: 0.00 0.00 0.00; O 145: -0.35 0.17 -0.91; Zn 30: 0.55 1.27 1.49; Zn 67: 0.36 -1.07 1.84; O 126: -0.73 -2.33 0.58; Zn 44: -1.89 1.52 -0.96; In 13: -1.69 -1.57 -1.24; Zn 24: 1.22 -0.64 -2.30; O 99: 1.99 1.81 0.24; O 78: 2.36 -1.40 -0.84; Zn 33: 0.92 2.49 -1.37; Zn 39: 3.09 0.25 -0.09; O 111: -0.55 -1.21 -3.15; O 76: -0.54 3.00 1.57; O 137: 1.66 1.37 -2.71; O 104: -2.88 0.18 -1.92; O 97: -0.96 3.05 -1.62; In 9: 1.77 -3.16 0.26; O 89: 1.87 -2.30 2.19; O 73: -0.71 -1.39 3.44; O 79: -2.96 2.35 0.44; O 131: -3.49 -1.05 1.20; O 121: 0.87 1.33 3.50", "about_this_form": ["In r²SCAN this form's highest filled level lies over the conduction edge or within 0.3 eV of it, so in a larger cell the band may take its electrons.", "Its H is bonded as at charge +1, and metals nearby trap the two further electrons. Except in Ga-rich films with no In, such forms nearly always lie over their site's form at +1 in HSE06, even with the Fermi level at the conduction edge."], "atoms": [{"line": "O 1s of atom 145", "is": "a hydroxyl's O", "neighbours_(and_how_many_O_each_metal_has)": "Zn at 2.05 Å (4 O), In at 2.21 Å (6 O), Zn at 2.25 Å (5 O); H at 0.989 Å", "from_the_defect_Å": 0.99, "in_the_perfect_film": "Zn at 1.94 Å (4 O), Zn at 1.98 Å (4 O), Zn at 2.01 Å (4 O), In at 2.40 Å (6 O)", "moved_from_there_Å": 1.11, "initial-state_shift_in_r²SCAN_eV": 0.45, "of_which_the_change_from_the_perfect_film_eV": 0.46, "shift_with_the_hole_eV": {"r²SCAN": 0.58, "LAK": 0.62, "HSE06": 0.49}}, {"line": "Zn 2p of atom 67", "is": "a metal with a share of the trapped electrons", "neighbours": "O at 1.95, 1.97 and 2.10 Å; nearest metal Zn at 2.37 Å", "from_the_defect_Å": 2.16, "in_the_perfect_film": "O at 1.94, 1.96, 1.98 and 2.03 Å; nearest metal Zn at 2.62 Å", "moved_from_there_Å": 0.4, "s_electrons_gained_in_r²SCAN": 0.1, "initial-state_shift_in_r²SCAN_eV": 0.4, "of_which_the_change_from_the_perfect_film_eV": 0.12, "shift_with_the_hole_eV": {"r²SCAN": -0.61, "LAK": -0.75, "HSE06": -0.8}}, {"line": "Zn 2p of atom 30", "is": "a metal with a share of the trapped electrons", "neighbours": "O at 1.99, 2.04 and 2.05 Å; nearest metal Zn at 2.37 Å", "from_the_defect_Å": 2.03, "in_the_perfect_film": "O at 1.93, 1.94, 1.99 and 2.07 Å; nearest metal Zn at 2.62 Å", "moved_from_there_Å": 0.3, "s_electrons_gained_in_r²SCAN": 0.1, "initial-state_shift_in_r²SCAN_eV": 0.61, "of_which_the_change_from_the_perfect_film_eV": 0.27, "shift_with_the_hole_eV": {"r²SCAN": -0.38, "LAK": -0.51, "HSE06": -0.55}}], "other_atoms_within_4_Å": {"columns": "the atom (and its neighbours), its distance from the defect in Å, its initial-state shift in r²SCAN, and the change in that from the perfect film, in eV", "rows": ["O 126 (In2Zn2) 2.51 -0.10 0.01", "Zn 44 (4 O) 2.61 -0.12 0.19", "In 13 (6 O) 2.61 0.19 -0.10", "Zn 24 (5 O, was 4 O) 2.68 -0.02 -0.18", "O 99 (InZn3) 2.70 -0.01 -0.06", "O 78 (InZn3) 2.87 -0.03 -0.17", "Zn 33 (4 O) 2.98 -0.12 -0.13", "Zn 39 (4 O) 3.11 -0.28 -0.05", "O 111 (InZn3) 3.42 -0.31 -0.28", "O 76 (InZn3) 3.43 0.20 -0.26", "O 137 (InZn3) 3.46 -0.02 -0.17", "O 104 (In2Zn2) 3.46 -0.03 -0.17", "O 97 (Zn4) 3.58 -0.19 -0.16", "In 9 (5 O) 3.63 -0.04 -0.14", "O 89 (InZn3) 3.68 0.22 -0.23", "O 73 (InZn3) 3.78 -0.13 -0.07", "O 79 (Zn4) 3.80 -0.01 -0.01", "O 131 (In2Zn) 3.83 -0.16 0.06", "O 121 (InZn3, was Zn4) 3.84 0.24 -0.41"]}, "initial-state_shifts_in_r²SCAN_of_the_cell's_80_O_other_than_a_hydroxyl's": {"mean_change_from_the_perfect_film_of_the_13_within_4_Å_eV": -0.15, "greatest_eV": {"here": 0.54, "at_the_same_sites_in_the_perfect_film": 0.66}, "number_over_+0.8_eV": {"here": 0, "at_the_same_sites_in_the_perfect_film": 0}}, "rough_addition_to_the_shifts_beside_the_defect_if_it_were_alone,_with_no_background_or_free_carriers,_as_a_point_charge_in_the_film's_calculated_static_permittivity_eV": -0.21, "mean_seconds_for_one_hole_on_16_vCPUs,_with_the_last_two_starting_from_r²SCAN's_orbitals": {"the start in PBEsol": 164, "r²SCAN": 259, "LAK": 439, "HSE06": 1622}, "run_times": ["r²SCAN ground state, with core levels and field gradients, in VASP, 2 runs (153 to 154 atoms): 464 to 554 s each on 16 vCPUs (AMD EPYC).", "single points with a core hole in r²SCAN, then LAK, then HSE06, in VASP, 3 runs (154 atoms): 2,118 to 2,770 s each on 16 vCPUs (AMD EPYC).", "LAK ground state, with core levels and field gradients, in VASP (154 atoms): 644 s on 16 vCPUs (AMD EPYC).", "HSE06 ground state, with core levels and field gradients, in VASP (154 atoms): 2,943 s on 16 vCPUs (AMD EPYC)."]}